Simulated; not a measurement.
{"formula": "CuS", "space_group": "P6_3mc", "property": "orbital make-up of the electronic states", "method": {"name": "r²SCAN, with Löwdin's projections of the states", "program": "our DFT code", "known_error": "In our tests on 61 crystals, our DFT code and VASP agreed within 0.05 eV on a centre and 1 point on a share nine times in ten, but another choice of orbitals often changes a share by 10 to 60% of itself, and typically moves a centre by 0.1 eV, or by 0.3 for an early metal's d and 0.7 for a metal's p."}, "notes": ["Our DFT code projects the states on free atoms' orbitals, made orthogonal by Löwdin's method, and our own script averages over energy, so counts and shares are approximate.", "A shell's centre is the mean energy of the middle 80% of its filled states, over all its element's atoms, and its marks are the means around their 10% and 90% points. Its count includes its share of the bonds, so a formally empty shell has one too.", "Energies are from the Fermi level, and states are counted down to −12 eV, or −17 for S 3p. A shell may have gaps between its marks, so its centre is a mean and needn't be a level. Weight in a distant band can pull a mark far out, and the centre too.", "Densities of states are of both spins, and are converged to about 5%, except beside narrow peaks and in dips. Those at the Fermi level are averaged over about 0.1 eV, so beside a steep edge they take in its tail.", "The rest of the states lies in shells that aren't named, such as most elements' outer s, or in no orbital, as between the atoms. Most metals' empty p shells aren't projected on, so their neighbours' counts and shares take in part of that weight."], "caution": "The crystal's structure or ground state is in some doubt; see the notes after the results.", "structure": {"cell": {"a": 3.586, "c": 6.185}, "sites": [["Cu", "2b", "1/3", "2/3", 0], ["S", "2b", "1/3", "2/3", 0.3607]], "relaxed_in": "r²SCAN", "starting_structure": "a calculated one from the Alexandria database"}, "values": {"filled_shells": {"Cu 3d": {"electrons_per_atom": 9.5, "centre_eV": -2.72, "lower_mark_eV": -4.4, "upper_mark_eV": -1.1}, "S 3p": {"electrons_per_atom": 4.8, "centre_eV": -3.5, "lower_mark_eV": -5.5, "upper_mark_eV": -0.5}}, "states_at_the_fermi_level_per_eV_per_atom": 0.77, "mean_states_per_eV_per_atom_in_ranges_from_the_fermi_level": {"−1.5 to 0 eV": 0.98, "−0.3 to 0 eV": 0.85, "0 to 0.3 eV": 0.7, "0 to 1.5 eV": 0.33}, "shares_at_the_fermi_level_percent": {"S 3p": 57, "Cu 3d": 39, "the rest": 4}, "states_at_the_fermi_level_per_eV_per_atom_of_its_element": {"Cu 3d": 0.6, "S 3p": 0.87}}, "ground_state": {"method": "r²SCAN", "program": "our DFT code", "energy_above_hull_meV_per_atom": 32, "magnetic_order": "none"}, "notes_on_the_results": {"notes": ["Within 1.5 eV of the Fermi level the density of states, per eV and atom and averaged over about 0.1 eV, is highest (1.22) at −0.55 eV. It stays above half of that from −2.98 to +0.28 eV, which reaches beyond those 1.5 eV. Within 1.5 eV of the Fermi level it is lowest (0.001) at the upper end of that range.", "The remaining notes are on the crystal's structure and ground state.", "The crystal lies 32 meV per atom above another structure of this formula, one from our own calculations in space group R-3m.", "Another structure of this formula, a measured one (COD 9009723) in space group P6_3/mmc, lies 24 meV per atom below the crystal."]}, "run_times": {"this_property": ["Our DFT code, r²SCAN single point with density of states (4 atoms, 726 k-points, 4,851-point k-mesh for the density of states): 31 s on 4 vCPUs (Intel Xeon)."]}}